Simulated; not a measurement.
{"formula": "Cs5NpO5", "space_group": "C2/m", "property": "relaxed structure and formation energy", "method": {"name": "r²SCAN+U (U = 1 eV on Np)", "program": "dft", "known_error": "On 18 oxides and halides of Np and Pu in our tests, each left out of the fit of its elements' energies, it missed measured formation enthalpies by 0.04 eV per atom on average, but, partly against estimated enthalpies, it put some halides 0.05 to 0.27 too low."}, "notes": ["A learned potential took the relaxation's first steps, and DFT finished it. No distortion of lower symmetry was looked for, except any that an order of spins or orbitals brings, so the crystal may be unstable against one.", "The values with spin–orbit coupling rest on a further run, with no atom moved and the spins started along c. All the others leave it out.", "The hull is built from a list of measured and predicted phases of these elements, in the same method. Most of those were relaxed by a learned potential and then loosely by DFT, which in a few left the potential's cell as it was.", "The energies of the metals with a U, and of O₂, F₂ and Cl₂, each have a shift that is fitted to measured formation enthalpies.", "A label such as Cs1 counts that element's sites, in the structure's order.", "The formation energy is relative to bcc Cs, Np's fitted energy and O₂'s fitted energy.", "Our list of phases has no other structure of this formula, so none was compared.", "The moments on neptunium are the spins alone, without the orbital moment, which opposes the spin and is usually as large or larger. The real moments on neptunium, and their order, may be quite different, or they may vanish.", "Neptunium has no stable isotope, so this crystal is radioactive.", "The formation energy isn't corrected for spin–orbit coupling.", "r²SCAN+U can choose the wrong magnetic order, or give one to a crystal that really has none."], "caution": "Some of these results are doubtful; see the notes after them.", "values": {"formation_energy_eV_per_atom": -2.081, "energy_above_hull_meV_per_atom": 10, "band_gap_eV": 0.0, "states_at_fermi_level_per_eV_per_atom": 0.05, "unenhanced_sommerfeld_coefficient_mJ_per_K2_per_mol_of_atoms": 0.13, "density_g_per_cm3": 4.74, "volume_Å3_per_atom": 31.25, "magnetic_order": "antiferromagnetic", "kind_of_order_is_decided_in_this_method": true, "net_moment_μB_per_formula_unit": 0.0, "band_gap_with_spin_orbit_eV": 0.0, "states_at_fermi_level_with_spin_orbit_per_eV_per_atom": 0.05, "dimensions_of_bonding": 3, "is_polar": false, "nearest_neighbours_Å": {"Np–O": 2.01, "Cs–O": 2.94}, "neighbours": {"Cs1": "2 O at 3.05 Å (180° apart)", "Cs2": "6 O at 3.01 to 3.20 Å", "Cs3": "5 O (1 at 2.94, 2 at 3.03 and 2 at 3.10 Å)", "Np": "6 O (2 at 2.01, 2 at 2.03 and 2 at 2.25 Å) [NpO₆ octahedron, uneven bonds]", "O1": "2 Np at 2.25 Å (180° apart) and 4 Cs (2 at 2.94 and 2 at 3.01 Å)", "O2 and O3": "1 Np at 2.01 to 2.03 Å and 5 Cs at 3.03 to 3.20 Å"}, "shortest_distances_of_other_pairs_Å": {"Cs–Np": 3.7}, "lowest_mixture_of_other_formulas": [{"formula": "Cs4NpO5", "space_group": "I4/m", "share_of_atoms": 0.909, "formation_energy_eV_per_atom": -2.3, "structure_is_by_analogy": true}, {"formula": "Cs", "share_of_atoms": 0.091}], "energy_above_that_mixture_meV_per_atom": 10}, "structure": {"cell": {"a": 15.311, "b": 4.508, "c": 10.156, "beta": 101.19}, "sites": [["Cs", "2a", 0, 0, 0], ["Cs", "4i", 0.3456, 0, 0.6437], ["Cs", "4i", 0.3649, 0, 0.2512], ["Np", "2c", 0, 0, 0.5], ["O", "2d", 0, 0.5, 0.5], ["O", "4i", -0.0061, 0, 0.6984], ["O", "4i", 0.1335, 0, 0.5487]], "relaxed_in": "r²SCAN+U (U = 1 eV on Np)", "before_relaxation": {"source": "a guess, made by putting other elements into another crystal's structure, and relaxing or resizing it with learned potentials", "space_group": "C2/m", "cell": {"a": 15.438, "b": 4.471, "c": 10.158, "beta": 105.33}, "sites": [["Cs", "2a", 0, 0, 0], ["Cs", "4i", 0.3509, 0, 0.6404], ["Cs", "4i", 0.3559, 0, 0.2426], ["Np", "2c", 0, 0, 0.5], ["O", "2d", 0, 0.5, 0.5], ["O", "4i", 0.0025, 0, 0.7018], ["O", "4i", 0.136, 0, 0.5535]]}}, "notes_on_the_results": {"notes": ["The states at the Fermi level are averaged over about 0.1 eV. Its bands overlap so little that this average may be what gives it most of them, so they and the Sommerfeld coefficient are only rough.", "Through its 6 O, Np shares corners with 2 Np (Np–O–Np 180°). That count leaves out Cs.", "Occupations of the f shells' natural orbitals, out of 1 for each spin, with U = 1 eV on Np: Np, majority 1.00, 0.44, 0.42, 0.25, 0.16, 0.13, 0.12 and minority 0.32, 0.30, 0.18, 0.15, 0.12 × 2, 0.00. These 5f orbitals are found without spin–orbit coupling, which would mix them, so the real states are combinations of them.", "The electrons with a U may settle in several states, and this is the lowest that a search found in this cell.", "Any gap is under 0.05 eV, as the valence and conduction bands touch or nearly do. They are at most 0.01 eV apart.", "With spin–orbit coupling any gap is at most 0.01 eV.", "The crystal comes out as a metal with its U, which suits insulators: a U favours moments, and an order of charges or orbitals that would open a gap can be missed."]}, "run_times": {"relaxation_and_ground_state": ["The learned potential PET-OMat, first guess at the structure, which DFT may not use (11 atoms): 10 s on 4 vCPUs (AMD EPYC).", "r²SCAN+U single point, 7 runs (11 atoms): from 49 s (96 k-points, light settings) to 2.2 min (30 k-points, spin-polarised) on 4 vCPUs (Intel Xeon), summing to 9.2 min.", "r²SCAN+U single point, 16 runs (spin-polarised): from 19 s (22 atoms, 12 k-points, light settings) to 3.0 min (22 atoms, 144 k-points) on 16 vCPUs, summing to 12 min.", "r²SCAN+U search for the lowest filling of the orbitals, 2 runs (spin-polarised, light settings): 2.4 min (11 atoms, 10 k-points) and 3.2 min (22 atoms, 6 k-points) on 4 vCPUs (Intel Xeon).", "r²SCAN+U relaxation (11 atoms, 120 k-points, spin-polarised, 7 steps): 4.1 min on 16 vCPUs (Intel Xeon).", "r²SCAN+U single point with band energies, 3 runs (22 atoms, 144 k-points, spin-polarised): from 4.9 min (bands at 44 k-points) to 8.9 min (bands at 225 k-points) on 16 vCPUs (Intel Xeon), summing to 20 min.", "r²SCAN+U single point with density of states (22 atoms, 36 k-points, 288-point k-mesh for the density of states, spin-polarised): 4.5 min on 16 vCPUs (Intel Xeon).", "r²SCAN+U+SOC single point with density of states (22 atoms, 36 k-points, 288-point k-mesh for the density of states): 34 min on 16 vCPUs (Intel Xeon).", "r²SCAN+U+SOC single point with band energies (22 atoms, 36 k-points, bands at 13 k-points): 17 min on 16 vCPUs (Intel Xeon).", "Together these used 26 vCPU-hours."]}}